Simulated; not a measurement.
{"formula": "Bi2Cu2ScO4S2", "space_group": "I4/mmm", "property": "magnetic ground state among collinear orders", "method": {"name": "r²SCAN+rVV10", "program": "dft", "known_error": "On oxides and halides that come out as metals without a U in our tests, it told rightly whether a magnet has a net moment or is an antiferromagnet in 25 of 44, and gave moments to 32 of 38 that have no magnetic order. Its competing phases and elements may have used any of our builds. Put on one zero, their energies agreed within 0.13 meV per atom in nine of ten, but about one magnetic run in fifty ended in another state."}, "notes": ["The values leave out spin–orbit coupling.", "r²SCAN binds monovalent Cu in oxides too weakly against divalent Cu and the metal, by about 0.1 eV for each Cu atom in our test against measurement. So it makes Cu₂O unstable against CuO and Cu, though the real one is stable."], "structure": {"cell": {"a": 3.742, "c": 23.57}, "sites": [["Bi", "4e", 0, 0, 0.397], ["Cu", "4d", 0, 0.5, 0.25], ["Sc", "2a", 0, 0, 0], ["O", "8g", 0, 0.5, 0.0539], ["S", "4e", 0, 0, 0.1913]], "relaxed_in": "r²SCAN+rVV10", "starting_structure": "a calculated one from the Alexandria database"}, "values": {"magnetic_order": "none", "kind_of_order_is_decided_in_this_method": true, "net_moment_μB_per_formula_unit": 0.0}, "ground_state": {"method": "r²SCAN+rVV10", "program": "dft", "energy_above_hull_meV_per_atom": 39}, "notes_on_the_results": {"notes": ["No lower state came from starting with parallel or opposed spins.", "The ground state's Fermi level lies about 0.3 eV below a gap of about 1.2 eV, with 1 hole between them for every 11 atoms."]}}